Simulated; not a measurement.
{"formula": "Ag6GeO4(SO4)", "space_group": "I4_1/amd", "property": "surface energy and work function", "of": {"face": "(0 0 1)", "terminations": ["2 O, with 2 O at 0.14 Å and Ag at 0.67 Å beneath it as cut", "4 Ag, with 2 O at 1.30 Å beneath it as cut"]}, "method": {"name": "r²SCAN on a slab", "program": "dft", "known_error": "In our r²SCAN tests, work functions were 0.2 eV too low on average and up to 0.7 (37 faces of 16 crystals), and five elements' mean surface energies within 21% of measurement; compounds' are untested."}, "notes": ["The surface stress is rough: in our test on one face of a metal, it went from 0.8 to 1.9 N/m with the mesh and the thickness.", "The cut breaks 16.4 Ag–O (2.17 to 2.54 Å) and 8.2 Ag–Ag (3.01 Å) bonds per nm², for the two new faces together.", "The slab's two sides differ, so its energy and stress are their means, and any pair of numbers is in the order of the terminations.", "The slab is bare and stoichiometric. A learned potential (PET-OMat) chose its cut and starting positions, from which r²SCAN relaxed it, with its middle held. A reconstruction may have been missed, and no other thickness was tried.", "The remaining notes are on the crystal's structure and ground state.", "r²SCAN puts Cu's and Ag's filled d levels too high, so such a compound's gap is typically 0.8 to 1.5 eV too narrow, and can close."], "values": {"mean_surface_energy_J_per_m2": 0.87, "work_function_eV": [7.2, 4.32], "mean_tensile_surface_stress_averaged_over_directions_N_per_m": 0.1, "outer_atoms_move_out_from_slab_middle_A": [{"O": -0.03}, {"Ag": -0.25}]}, "structure": {"origin_choice": 2, "cell": {"a": 6.981, "c": 18.301}, "sites": [["Ag", "8e", 0, 0.25, 0.1077], ["Ag", "16f", 0.2098, 0, 0], ["Ge", "4a", 0, 0.75, 0.125], ["S", "4b", 0, 0.25, 0.375], ["O", "16h", 0, 0.0412, 0.8209], ["O", "16h", 0, 0.0758, 0.4217]], "relaxed_in": "r²SCAN", "starting_structure": "a measured one from the Crystallography Open Database", "slab": {"atoms": 64, "thickness_A": 18.3, "surface_cell": {"a": 6.98, "b": 6.98, "gamma": 90.0}}}, "ground_state": {"method": "r²SCAN", "program": "dft", "energy_above_hull_meV_per_atom": 0, "magnetic_order": "none"}, "notes_on_the_results": {"notes": ["Another cut of this face gives 0.98 J/m²."]}, "run_times": {"this_property": ["The learned potential PET-OMat, first guess at the structure, which DFT may not use (32 atoms): 13 s on 4 vCPUs (AMD EPYC).", "The learned potential PET-OMat, screening and relaxations of candidate slabs, 4 runs: from 1.7 min (at most 112 atoms, 1 face) to 15 min (at most 175 atoms, 6 faces) on 16 vCPUs, summing to 26 min.", "r²SCAN relaxation in a fixed cell, 5 runs (cell with vacuum): from 97 s (64 atoms, 36 k-points, 5 steps) to 3.5 min (64 atoms, 36 k-points, 8 steps) on 16 vCPUs (AMD EPYC), summing to 14 min.", "r²SCAN single point, 9 runs: from 33 s (32 atoms, 8×8×8 k-mesh) to 3.2 min (64 atoms, 64 k-points, cell with vacuum) on 16 vCPUs (AMD EPYC), summing to 17 min.", "r²SCAN single point with band energies, 4 runs (cell with vacuum): from 2.5 min (64 atoms, 48 k-points, bands at 17 k-points) to 3.8 min (64 atoms, 64 k-points, bands at 15 k-points) on 16 vCPUs (AMD EPYC), summing to 12 min.", "Together these used 19 vCPU-hours.", "These runs were for 5 cuts of its faces together."]}}